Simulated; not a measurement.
{"formula": "Zr2PtN", "space_group": "Cmcm", "property": "plasma frequency and Fermi velocity", "method": {"name": "r²SCAN", "program": "The DFT code and BoltzTraP2 26.3.1", "known_error": "In our tests on 28 metals, its plasma frequencies missed the measured ones by 13% in the median and were mostly too high, most of all in the magnets Fe and FeSn, at 1.7 and 2.6 times the measured."}, "notes": ["BoltzTraP2 interpolated the bands from 704 irreducible k-points. The sums over the Fermi surface are at 300 K, without spin–orbit coupling. The plasma frequency is Drude's, unscreened. All electrons are taken to have one mean free path λ, which isn't calculated. Correlations that make electrons heavier are left out."], "structure": {"cell": {"a": 3.219, "b": 16.865, "c": 4.557}, "sites": [["Zr", "4c", 0, 0.0996, 0.25], ["Zr", "4c", 0, 0.2901, 0.25], ["Pt", "4c", 0, 0.4537, 0.25], ["N", "4c", 0, 0.6975, 0.25]], "relaxed_in": "r²SCAN", "starting_structure": "a calculated one from the Alexandria database"}, "values": {"plasma_frequency_eV": 4.13, "rms_fermi_velocity_1e5_m_per_s": 3.79, "resistivity_times_mean_free_path_1e-16_ohm_m2": 11.9, "lowest_plasma_frequency_eV": 3.0, "highest_plasma_frequency_eV": 5.15, "resistivity_times_mean_free_path_along_best_axis_1e-16_ohm_m2": 8.84, "resistivity_times_mean_free_path_along_worst_axis_1e-16_ohm_m2": 19.4}, "ground_state": {"method": "r²SCAN", "program": "dft", "energy_above_hull_meV_per_atom": 115, "magnetic_order": "none"}, "notes_on_the_results": {"notes": ["The plasma frequency is 5.15 eV along a, 3.96 along c and 3.00 along b, with a root mean square of 4.13. On their own k-mesh, these sums have 0.70 states per eV and atom at the Fermi level.", "The resistivity times λ is 8.84 × 10⁻¹⁶ Ω m² along a, 11.4 along c and 19.4 along b, with a harmonic mean of 11.9."]}, "run_times": {"this_property": ["r²SCAN single point with band energies (8 atoms, 384 k-points, bands at 108 k-points): 14 s on 4 vCPUs (Intel Xeon).", "r²SCAN single point with band energies, 4 runs (8 atoms, 384 k-points): from 6 s (bands at 292 k-points) to 19 s (bands at 704 k-points) on 16 vCPUs, summing to 46 s.", "BoltzTraP2, band interpolation and Boltzmann transport, 3 runs (8 atoms, 6 bands): from 5 s (108 irreducible k-points) to 7 s (704 irreducible k-points) on 4 vCPUs (AMD EPYC), summing to 17 s.", "Together these used 14 vCPU-minutes."]}}